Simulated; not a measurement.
{"formula": "LiCuF5", "space_group": "C2/c", "property": "effective masses", "method": {"name": "r²SCAN without spin–orbit coupling or phonons, as the bare bands' conductivity masses, averaged over each edge's carriers at 300 K", "program": "The DFT code and BoltzTraP2 26.3.1", "known_error": "We have no test on magnets, whose masses depend strongly on the functional."}, "notes": ["A carrier's mass is the harmonic mean over directions.", "The distance to the next band is the least at one k-point, among the states within 0.1 eV of the edge.", "The moments are held in their order, which a real crystal may have lost at 300 K. Another order, even of nearly the same energy, can halve or double a heavy mass.", "Coordinates of k are in the reciprocal axes of the conventional cell.", "The remaining notes are on the crystal's structure and ground state.", "r²SCAN can choose the wrong magnetic order, or give one to a crystal that really has none."], "caution": "Some of these results are doubtful; see the notes after them.", "structure": {"cell": {"a": 7.254, "b": 7.341, "c": 7.231, "beta": 117.02}, "sites": [["Li", "4e", 0, 0.1084, 0.25], ["Cu", "4c", 0.25, 0.25, 0], ["F", "4e", 0, 0.7144, 0.25], ["F", "8f", 0.1157, 0.2886, 0.1471], ["F", "8f", 0.1923, 0.0154, 0.99]], "relaxed_in": "r²SCAN", "starting_structure": "a calculated one from the Alexandria database"}, "values": {"electron_mass_mₑ": 1.6, "electron_masses_by_direction_mₑ": {"along [101]": 0.67, "along [10−1]": 2.7, "along b": 19}, "electron_density_of_states_mass_mₑ": 6.0, "effective_density_of_conduction_states_at_300_K_per_cm3": 3.7e+20, "conduction_bottom_at": "near k = (0.74, 0.14, −0.24)", "distance_to_the_next_conduction_band_of_its_spin_eV": 0.06, "hole_mass_mₑ": 0.72, "hole_masses_by_direction_mₑ": {"along [101]": 0.24, "along [10−1]": 30, "along b": 37}, "hole_density_of_states_mass_mₑ": 5.0, "effective_density_of_valence_states_at_300_K_per_cm3": 2.8e+20, "valence_top_at": "zone-boundary point k = (1, 0, −0.5)", "distance_to_the_next_valence_band_of_its_spin_eV": 0.44}, "ground_state": {"method": "r²SCAN", "program": "dft", "energy_above_hull_meV_per_atom": 68, "magnetic_order": "antiferromagnetic"}, "notes_on_the_results": {"notes": ["The conduction band comes within 0.02 eV of its bottom at a point near k = (0.75, 0.15, −0.24) too.", "HSE06 puts the conduction bottom at zone-boundary point k = (0, 1, 0), so the electrons' masses may differ from these.", "The gap of these bands, 0.81 eV, is well under HSE06's, 2.27, but HSE06 can overstate the gaps of such compounds, so either may be the nearer.", "The remaining notes are on the crystal's structure and ground state.", "Without a U, the gap in r²SCAN of a compound with moments on an open d shell can be several times too narrow."]}, "run_times": {"this_property": ["r²SCAN single point with band energies, 6 runs (14 atoms, 243 k-points, spin-polarised): from 12 s (bands at 268 k-points) to 59 s (bands at 301 k-points) on 16 vCPUs, summing to 2.6 min.", "BoltzTraP2, band interpolation and Boltzmann transport (14 atoms, 6 bands, 679 irreducible k-points): 14 s on 4 vCPUs (AMD EPYC).", "Together these used 43 vCPU-minutes."]}}